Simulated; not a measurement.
{"material": "GaN with Zn on 16.7% of the cation sites and Si on 16.7% of the cation sites, as a (0001) film at -2% biaxial strain", "series": ["GaN with 8 X on cation sites and 8 Si on cation sites, in a cell of 48 formula units, as a film at -2% strain: the element X changes", "GaN with 8 Zn on cation sites and 8 X on cation sites, in a cell of 48 formula units, as a film at -2% strain: the element X changes", "GaN with n Zn on cation sites and n Si on cation sites, in a cell of 48 formula units, as a film at -2% strain: the number n changes", "GaN with 8 Zn on cation sites and 8 Si on cation sites, in a cell of 48 formula units, as a film: the strain changes"], "method": "Plane-wave PAW DFT in our DFT code, with static nuclei, in a neutral periodic cell of 48 formula units, Ga32Zn8Si8N48. Structures were searched with the learned potential PET-MAD, which also proposed the steps, and relaxed on r²SCAN+rVV10's forces at the k-point (¼, ¼, ¼). Values in r²SCAN, PBEsol and LDA are each relaxed again in that functional, on its own lattice, and HSE06's are single points on the r²SCAN+rVV10 structures. Energies, gaps and charges are taken on four k-points that include Γ, after a search for lower electronic states, which also tries spin in the main method, and in the others if the gap is narrow. A gap is between the last filled and the first empty level there, a defect's included. The smooth cutoff is centred at 570 eV, or 510 eV in HSE06. The film is a bulk cell with no surfaces, whose plane is held at this strain from the same composition's stress-free wurtzite phase (positive is tensile). Its height is free. The cations are in one fixed quasi-random arrangement. Coordinations are Hoppe's effective ones, with their weighted bond lengths. The layered structure is the wurtzite's own cell, relaxed with each column's mean buckling held at zero, so it needn't be a minimum. Two cells' levels are lined up by the mean electrostatic potential at their N atoms. There is no vibrational, surface or interface energy.", "known_errors": ["The checks against measurements give mean differences, for r²SCAN+rVV10 unless another method is named. Our marks were set beforehand. A value's is in brackets, and changes between compositions or stresses have to be within 50% of their size, with 80% going the right way.", "The lattice constant a, against AlScN and GaScN films: 0.8% off on 13 values (mark 1%); the changes are 31% off; 9 of 9 go the right way. This met our marks.", "The ratio c/a, against AlScN, AlBN, GaScN and ZnMgO films: 0.9% off on 20 values (mark 1.5%); the changes are 33% off; 12 of 12 go the right way. This met our marks.", "The HSE06 gap, against AlScN, AlBN, AlYN and ZnMgO films: 12% off on 13 values (mark 10%); the changes are 39% off; 7 of 8 go the right way. This missed our marks.", "The dopant's share past which rock salt is lower than wurtzite, against where it first appears in films: 33% off on 4 values (mark 25%). This missed our marks. It's 49% against 35 to 40% in AlScN, 37% against 58% in ZnMgO, and 19% against 30% in AlCrN.", "Other dopants weren't checked, nor the effects of vacancies or strain.", "VASP's r²SCAN+rVV10 differs by 1% on 7 energies (of 339 meV per formula unit on average).", "In undoped crystals, on 33 energies (of 350 meV per formula unit on average), the differences from the RPA are 3% for r²SCAN+rVV10, 5% for r²SCAN, 9% for PBEsol, 6% for LDA and 4% for HSE06.", "A doped cell's stress-free phases are searched twice, the second time harder. So a lower form may remain.", "Another quasi-random arrangement of the dopants changed 36 energies between phases by 5% on average, and 27 meV per formula unit at most."], "energy_over_the_wurtzite_phase_meV_per_formula_unit": {"layered hexagonal (held flat)": {"r²SCAN+rVV10": 642.9, "r²SCAN": 624.3, "PBEsol": 604.6, "LDA": 637.2, "HSE06": 637.3, "methods_agree_on_the_sign": "yes"}}, "lowest_of_these": {"r²SCAN+rVV10": "wurtzite", "r²SCAN": "wurtzite", "PBEsol": "wurtzite", "LDA": "wurtzite", "HSE06": "wurtzite"}, "changes": {"from": "GaN with Zn on 16.7% of the cation sites and Si on 16.7% of the cation sites, as a (0001) film at 0% biaxial strain", "the layered hexagonal (held flat) phase's energy over the wurtzite phase's, in meV per formula unit": {"r²SCAN+rVV10": 81.5, "r²SCAN": 71.0, "PBEsol": 75.9, "LDA": 83.8, "HSE06": 73.2, "methods_agree_on_the_sign": "yes"}, "the wurtzite phase's gap, in eV": {"r²SCAN+rVV10": 0.02, "r²SCAN": 0.01, "PBEsol": 0.01, "LDA": 0.0, "HSE06": 0.03, "methods_agree_on_the_sign": "too close to tell"}, "the wurtzite phase's last filled and first empty levels, in eV": {"HSE06": [0.11, 0.14]}}, "phases": {"wurtzite": {"search": "PET-MAD relaxed 17 starts, of which 17 kept this phase, and r²SCAN+rVV10 refined 1.", "r²SCAN+rVV10": {"a_A": 3.085, "c_A": 5.18, "c_over_a": 1.679, "mean_u": 0.3711, "least_and_most_buckling_of_a_column_A": [0.58, 0.8], "volume_per_cation_site_A3": 21.35, "by_element": {"Ga": {"coordination": 3.9, "bond_A": 1.917, "bader_charge_e": 1.68}, "Zn": {"coordination": 3.9, "bond_A": 1.985, "bader_charge_e": 1.12}, "Si": {"coordination": 3.9, "bond_A": 1.757, "bader_charge_e": 3.15}, "N": {"coordination": 3.7, "bond_A": 1.884, "bader_charge_e": -1.83}}, "mean_stress_in_the_plane_GPa": -9.5}, "r²SCAN": {"a_A": 3.092, "c_A": 5.19}, "PBEsol": {"a_A": 3.09, "c_A": 5.191}, "LDA": {"a_A": 3.061, "c_A": 5.147}, "gap_eV": {"r²SCAN+rVV10": 1.75, "r²SCAN": 1.75, "PBEsol": 1.3, "LDA": 1.5, "HSE06": 2.72}}, "layered hexagonal (held flat)": {"r²SCAN+rVV10": {"a_A": 3.085, "c_A": 5.363, "c_over_a": 1.738, "mean_u": 0.5, "least_and_most_buckling_of_a_column_A": [0.0, 0.0], "volume_per_cation_site_A3": 22.11, "by_element": {"Ga": {"coordination": 3.1, "bond_A": 1.834, "bader_charge_e": 1.67}, "Zn": {"coordination": 3.0, "bond_A": 1.888, "bader_charge_e": 1.11}, "Si": {"coordination": 3.6, "bond_A": 1.718, "bader_charge_e": 3.15}, "N": {"coordination": 3.1, "bond_A": 1.813, "bader_charge_e": -1.82}}, "mean_stress_in_the_plane_GPa": -22.7}, "r²SCAN": {"a_A": 3.092, "c_A": 5.469}, "PBEsol": {"a_A": 3.09, "c_A": 5.405}, "LDA": {"a_A": 3.061, "c_A": 5.323}, "gap_eV": {"r²SCAN+rVV10": 1.79, "r²SCAN": 1.74, "PBEsol": 1.26, "LDA": 1.42, "HSE06": 2.63}, "last_filled_and_first_empty_levels'_shifts_from_the_wurtzite_phase_eV": {"HSE06": [-0.34, -0.42]}}}, "r²SCAN+rVV10_structure_of_the_wurtzite_phase": {"cell_A": [[9.256, 0.0, 0.0], [0.0, 10.688, 0.0], [0.0, 0.0, 10.361]], "fractional_positions": {"Ga": "0.9992 0.9933 0.9991; 0.1696 0.2487 0.0010; 0.0022 0.1665 0.2507; 0.0047 0.9972 0.5028; 0.1722 0.2490 0.5037; 0.0032 0.1652 0.7498; 0.1699 0.4174 0.7444; 0.9972 0.6658 0.2469; 0.1690 0.9167 0.2502; 0.0036 0.5003 0.5015; 0.0024 0.6677 0.7482; 0.1699 0.9122 0.7486; 0.3319 0.1644 0.2467; 0.4958 0.4179 0.2508; 0.4947 0.2495 0.5045; 0.3304 0.5012 0.0019; 0.5001 0.7509 0.9949; 0.5020 0.9197 0.2524; 0.5009 0.7531 0.5004; 0.4995 0.9161 0.7511; 0.8353 0.2503 0.9993; 0.6647 0.1691 0.2492; 0.6636 0.0035 0.5022; 0.8352 0.2484 0.5005; 0.6607 0.1702 0.7507; 0.8337 0.4166 0.7484; 0.6674 0.4988 0.0000; 0.8287 0.9181 0.2537; 0.6656 0.4989 0.4999; 0.8336 0.7526 0.5016; 0.6656 0.6654 0.7497; 0.8324 0.9188 0.7525", "Zn": "0.1659 0.4151 0.2526; 0.3352 0.9996 0.9969; 0.3337 0.0003 0.5056; 0.3366 0.1654 0.7546; 0.4976 0.4185 0.7494; 0.3344 0.6683 0.7463; 0.6649 0.0032 0.9986; 0.8281 0.7525 0.0003", "Si": "0.0015 0.5007 0.9988; 0.1704 0.7444 0.9969; 0.1626 0.7489 0.4959; 0.4982 0.2536 0.9996; 0.3342 0.6631 0.2473; 0.3283 0.4991 0.4995; 0.8357 0.4193 0.2464; 0.6676 0.6647 0.2542", "N": "0.9986 0.9961 0.1872; 0.1652 0.2477 0.1840; 0.0030 0.1658 0.4359; 0.1763 0.4237 0.4427; 0.0027 0.9985 0.6866; 0.1629 0.2529 0.6867; 0.0018 0.1645 0.9379; 0.1544 0.4233 0.9411; 0.9827 0.4983 0.1728; 0.1794 0.7392 0.1765; 0.0100 0.6695 0.4344; 0.1623 0.8965 0.4338; 0.9992 0.5014 0.6856; 0.1602 0.7484 0.6622; 0.0182 0.6562 0.9468; 0.1598 0.8931 0.9391; 0.3341 0.9953 0.1898; 0.5008 0.2559 0.1740; 0.3337 0.1710 0.4293; 0.4854 0.4285 0.4368; 0.3320 0.9940 0.6925; 0.5031 0.2516 0.6818; 0.3462 0.1803 0.9484; 0.4972 0.4105 0.9509; 0.3363 0.5140 0.1898; 0.5012 0.7325 0.1998; 0.3181 0.6611 0.4258; 0.5050 0.9133 0.4336; 0.3283 0.5018 0.6640; 0.5065 0.7495 0.6796; 0.3224 0.6689 0.9429; 0.5012 0.9107 0.9336; 0.6673 0.0035 0.1907; 0.8325 0.2665 0.1897; 0.6655 0.1736 0.4333; 0.8383 0.4199 0.4172; 0.6677 0.0031 0.6866; 0.8347 0.2504 0.6865; 0.6559 0.1872 0.9408; 0.8478 0.4257 0.9403; 0.6782 0.5053 0.1985; 0.8180 0.7433 0.1990; 0.6676 0.6642 0.4230; 0.8338 0.9185 0.4391; 0.6741 0.5017 0.6806; 0.8349 0.7495 0.6866; 0.6603 0.6591 0.9351; 0.8359 0.9186 0.9329"}}, "run_times": ["one phase's search with PET-MAD, and its r²SCAN+rVV10 relaxations in our DFT code, 2 runs (96 atoms): 119 to 159 s each on 8 vCPUs (AMD EPYC).", "one phase's r²SCAN+rVV10 relaxations in our DFT code as a clamped film, with starts and steps from PET-MAD (96 atoms): 172 s on 8 vCPUs (Intel Xeon).", "one route's r²SCAN+rVV10 relaxations and elastic bands in our DFT code, with starts and steps from PET-MAD (96 atoms): 2,528 s on 8 vCPUs (AMD EPYC 9755).", "r²SCAN+rVV10 single points in our DFT code, with a search for lower electronic states and Bader charges (96 atoms): 384 s on 8 vCPUs (AMD EPYC 9755).", "the phases, bands and saddle relaxed again in r²SCAN, in our DFT code, with steps from PET-MAD (96 atoms): 940 s on 8 vCPUs (AMD EPYC 9755).", "r²SCAN single points in our DFT code, with a search for lower electronic states (96 atoms): 126 s on 8 vCPUs (AMD EPYC 9755).", "the phases, bands and saddle relaxed again in PBEsol, in our DFT code, with steps from PET-MAD (96 atoms): 937 s on 8 vCPUs (AMD EPYC 9755).", "PBEsol single points in our DFT code, with a search for lower electronic states (96 atoms): 74 s on 8 vCPUs (AMD EPYC 9755).", "the phases, bands and saddle relaxed again in LDA, in our DFT code, with steps from PET-MAD (96 atoms): 655 s on 8 vCPUs (AMD EPYC 9755).", "LDA single points in our DFT code, with a search for lower electronic states (96 atoms): 59 s on 8 vCPUs (AMD EPYC 9755).", "HSE06 single points in our DFT code, with a search for lower electronic states (96 atoms): 36 s on one H100."]}